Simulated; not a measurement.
{"formula": "CaBi4O9", "space_group": "P2/c", "property": "point defect", "of": {"defect": "C on O's site", "site": ["O", "4g", 0.2694, 0.047, 0.9523]}, "method": {"name": "r²SCAN supercell at one k-point, searched from several starting structures in PBEsol, corrected for its size, and set against HSE06's band edges", "program": "VASP 6.6.1, with our DFT code for the band edges and the permittivity, and pydefect 0.10.1 for the correction", "known_error": "Twenty-four acceptors' levels were 0.26 eV from measured ones on average, and mostly too deep; formation energies were 0.5 eV off for Schottky and Frenkel pairs, nearly all in halides, and a like calculation of neutral oxygen vacancies was 0.8 eV off."}, "notes": ["The band edges are HSE06's, by our DFT code, 2.2 eV apart. Aligned by the mean electrostatic potential, HSE06's valence-band top lies 0.52 eV below r²SCAN's, and its conduction-band bottom 0.26 eV above r²SCAN's, whose gap is 1.41 eV with the supercell's settings. These values leave out spin–orbit coupling, which narrows the ground state's gap by 0.05 eV. Unless it is said below, a deep level stays put while those edges move, so its depth changes by that edge's shift.", "Only the nearest neighbours are listed, so longer bonds may be left out.", "The remaining notes are on the crystal's structure and ground state.", "The gap in r²SCAN is typically 20 to 30% too narrow, by our tests."], "caution": "Some of these results are doubtful; see the notes after them.", "structure": {"cell": {"a": 8.248, "b": 5.712, "c": 11.406, "beta": 129.98}, "sites": [["Ca", "2e", 0, 0.2399, 0.25], ["Bi", "4g", 0.202, 0.2992, 0.0497], ["Bi", "4g", 0.3882, 0.2491, 0.8541], ["O", "2f", 0.5, 0.4274, 0.25], ["O", "4g", 0.1062, 0.4219, 0.6372], ["O", "4g", 0.1792, 0.0747, 0.1744], ["O", "4g", 0.2694, 0.047, 0.9523], ["O", "4g", 0.2896, 0.4846, 0.4449]], "relaxed_in": "r²SCAN", "starting_structure": "a calculated one from the Materials Project"}, "values": {"stable_charges": null, "transition_levels": null, "formation_energy_with_fermi_level_at_valence_band_top_eV": null, "formation_energy_with_fermi_level_in_mid_gap_eV": null}, "ground_state": {"method": "r²SCAN", "program": "our DFT code", "energy_above_hull_meV_per_atom": 26, "magnetic_order": "none"}, "notes_on_the_results": {"notes": ["Charges from +2 to −2 were calculated, in a supercell of 56 atoms whose images lie 10.0 Å apart. There, at one mean-value k-point, away from Γ, VASP relaxed 20 defect structures with PBEsol, and then, with r²SCAN, the best at each charge that the defect held. A relaxation stops, often at its first step in the second functional, once it is predicted to gain under 4 meV more in the first or 8 meV in the second, and that gain is counted. One that runs out of steps may have up to 50 meV left. The size correction (after Kumagai and Oba) uses a static permittivity of 21 to 30 by axis. Of three sites it is on the one that is lowest at a charge of −2, by 5.12 and 5.30 eV in PBEsol. Its other charges were started only there, and on another site its levels may differ. Of the five sites that O has, only three were calculated.", "The defect's levels aren't settled, since at a charge of +2 the whole cell rearranged. Started from the same rearrangement, the perfect supercell gains nothing that matters in PBEsol, so the rearrangement is the defect's own, and reaches too far for this cell.", "The study goes on without counting those runs of the defect, so none of the numbers below is settled. As the Fermi level rises through the gap, the defect's charge goes from 0 to −2. (0/−2) isn't settled: at a charge of −1, not every starting structure settled in the search for a distortion that traps its hole. Whatever that state's energy, the charges 0 and −2 cross 1.40 eV above the valence-band top and 0.79 eV below the conduction-band bottom. The charge of 0 may not be stable at all, since the state at a charge of −1 may lie lower.", "At a charge of −2, it has 1 O at 1.18 Å, where O had 2 Bi at 2.10 to 2.23 Å and 1 Ca at 2.52 Å (of which 1 Ca is now 3.07 Å away and 2 Bi are now 2.51 to 2.82 Å away), and lies 1.0 Å off the site, and one O atom has moved 1.0 Å towards the defect's site. At a charge of 0, it has 1 O at 1.17 Å, where O had 2 Bi at 2.10 to 2.23 Å and 1 Ca at 2.52 Å (of which 1 Ca is now 3.04 Å away and 2 Bi are now 2.53 to 2.82 Å away), and lies 0.9 Å off the site, and one O atom has moved 1.1 Å towards the defect's site.", "Formation energy, not settled: 7.08 eV with the Fermi level in mid-gap (7.08 eV at the valence-band top and 5.50 eV at the conduction-band bottom), with chemical potentials, counted from the elements at 0 K, of −5.18 eV for C and −0.04 eV for O, in equilibrium with solid Bi₄O₇ from the Materials Project, solid BiO₂ from the Materials Project, solid Ca₂Bi₂O₇ (structure by analogy) and solid CaCO₃ from the Materials Project. By these energies the crystal can't form from O₂ at 1000 K and 1 bar (−1.10 eV for O), so, of the growths that its competing phases allow, the one that needs the least of that gas is taken, whether or not it is the best. These energies put the crystal 26 meV per atom above its competing phases of other formulas, which is within the functional's error, so it is taken as level with them, which narrows the chemical potentials' range or fixes them.", "At a charge of +2 and 0 at least one starting structure didn't settle, or rearranged the whole cell, and is left out. Not every starting structure settled in the search for a distortion that traps a hole at a charge of −2, so a lower state at a charge of −1 may have been missed.", "These further numbers aren't settled. A state at a charge of −1 isn't counted, since a carrier might trap itself more deeply. Another state at a charge of +2 isn't counted, since the whole cell rearranged. If they are counted, then by r²SCAN's own states, at +2, +1, 0, −1 and −2, the metastable (−1/−2) lies 0.89 eV below the conduction-band bottom, and the charge is +2 throughout the gap. The formation energy in mid-gap is then 2.09 eV, under the conditions of growth that favour the defect most. At a charge of −1 the search for a trapped hole found one that is bound by 1.09 eV, but only 22% of it lies on its leading atom. The distortion that traps the hole costs 0.58 eV, so that its light would peak at 0.53 eV."]}, "run_times": {"this_property": ["Our DFT code, r²SCAN single point (28 atoms, 24 k-points): 11 s on 4 vCPUs (Intel Xeon 6975P-C).", "Our DFT code, HSE06 single point with band energies (28 atoms, 48 k-points, bands at 2 k-points): 2.9 min on 32 vCPUs (AMD EPYC).", "Our DFT code, r²SCAN single point with band energies (28 atoms, 48 k-points, bands at 4 k-points): 22 s on 4 vCPUs (AMD EPYC 9R14).", "Our DFT code, r²SCAN DFPT Γ-point phonons, permittivity and Born charges with their ground state (28 atoms, 48 k-points, further k-points of its own for the field's response): 8 s on one H100 GPU.", "pydefect, finite-size charge corrections, 32 runs: 2 to 3 s each on 4 vCPUs, summing to 66 s.", "Its runs, timed or not, include those on the perfect crystal, and any on an element, but not those behind its hull of competing phases."]}}